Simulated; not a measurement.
{"formula": "Ca5In2Si2", "space_group": "Cmce", "property": "relaxed structure and formation energy", "method": {"name": "r²SCAN", "program": "dft", "known_error": "On alloys and other crystals with few anions or none in our tests, it missed measured formation enthalpies by 0.05 eV per atom and volumes by 1.5% on average. Its competing phases and elements may have used any of our builds. Put on one zero, their energies agreed within 0.13 meV per atom in nine of ten, but about one magnetic run in fifty ended in another state."}, "notes": ["A learned potential took the relaxation's first steps, and DFT finished it. No distortion of lower symmetry was looked for, except any that an order of spins or orbitals brings, so the crystal may be unstable against one.", "The hull is built from a list of measured and predicted phases of these elements, in the same method. Most of those were relaxed by a learned potential and then loosely by DFT, which in a few left the potential's cell as it was.", "The states at the Fermi level are averaged over about 0.1 eV.", "A label such as Ca1 counts that element's sites, in the structure's order.", "The formation energy is relative to fcc Ca, tetragonal In and diamond Si.", "Our list of phases has no other structure of this formula, so none was compared."], "values": {"formation_energy_eV_per_atom": -0.504, "energy_above_hull_meV_per_atom": 75, "cohesive_energy_eV_per_atom": 3.23, "band_gap_eV": 0.0, "states_at_fermi_level_per_eV_per_atom": 0.63, "unenhanced_sommerfeld_coefficient_mJ_per_K2_per_mol_of_atoms": 1.48, "density_g_per_cm3": 3.19, "volume_Å3_per_atom": 28.13, "magnetic_order": "none", "dimensions_of_bonding": 3, "is_polar": false, "nearest_neighbours_Å": {"Si–Si": 2.4, "Ca–Si": 3.08, "Ca–In": 3.29}, "neighbours": {"Ca1": "4 Si (2 at 3.10 and 2 at 3.12 Å), 8 Ca (4 at 3.51 and 4 at 3.52 Å) and 2 In at 3.81 Å", "Ca2": "3 Si (1 at 3.08, 1 at 3.12 and 1 at 3.13 Å), 3 In (1 at 3.29, 1 at 3.30 and 1 at 3.32 Å) and 2 Ca at 3.51 and 3.52 Å", "In": "7 Ca (6 at 3.29 to 3.32 and 1 at 3.81 Å)", "Si": "1 Si at 2.40 Å and 8 Ca at 3.08 to 3.13 Å"}, "shortest_distances_of_other_pairs_Å": {"In–In": 3.95}, "lowest_mixture_of_other_formulas": [{"formula": "Ca5InSi2", "space_group": "I4/mcm", "share_of_atoms": 0.444, "formation_energy_eV_per_atom": -0.559, "structure_is_by_analogy": true}, {"formula": "CaIn", "space_group": "I4/mmm", "share_of_atoms": 0.333, "formation_energy_eV_per_atom": -0.586, "structure_is_from": "the Materials Project"}, {"formula": "CaSi", "space_group": "Cmcm", "share_of_atoms": 0.222, "formation_energy_eV_per_atom": -0.609, "structure_is_from": "the Materials Project"}], "energy_above_that_mixture_meV_per_atom": 75}, "structure": {"cell": {"a": 17.171, "b": 7.694, "c": 7.666}, "sites": [["Ca", "4a", 0, 0, 0], ["Ca", "16g", 0.1225, 0.1825, 0.3192], ["In", "8d", 0.2221, 0, 0], ["Si", "8f", 0, 0.1102, 0.6109]], "relaxed_in": "r²SCAN", "before_relaxation": {"source": "a calculated one from the Alexandria database", "space_group": "Cmce", "cell": {"a": 17.44, "b": 7.657, "c": 7.629}, "sites": [["Ca", "4a", 0, 0, 0], ["Ca", "16g", 0.1214, 0.1818, 0.3197], ["In", "8d", 0.2234, 0, 0], ["Si", "8f", 0, 0.1113, 0.6119]]}}, "notes_on_the_results": {"notes": ["No lower state came from starting with parallel or opposed spins. The first, coarse run had moments, which died in the relaxation."]}, "run_times": {"relaxation_and_ground_state": ["The learned potential PET-MAD, first guess at the structure, which DFT may not use (18 atoms): 9 s on 4 vCPUs (AMD EPYC).", "r²SCAN single point, 2 runs (18 atoms): 15 s (64 k-points, light settings) and 29 s (3×3×3 k-mesh, spin-polarised) on 4 vCPUs (AMD EPYC).", "r²SCAN single point, 8 runs: from 12 s (18 atoms, 200 k-points) to 24 s (36 atoms, 32 k-points, spin-polarised, light settings) on 16 vCPUs (AMD EPYC), summing to 2.3 min.", "r²SCAN relaxation, 2 runs (18 atoms, 90 k-points, spin-polarised, 6 steps): 40 to 41 s each on 16 vCPUs (AMD EPYC).", "r²SCAN single point with band energies (18 atoms, 90 k-points, bands at 96 k-points): 20 s on 16 vCPUs (AMD EPYC).", "Together these used 68 vCPU-minutes."]}}